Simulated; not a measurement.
{"formula": "Cs3NaTh2S6", "space_group": "C2/m", "property": "refractive index and optical absorption", "method": {"name": "r²SCAN+rVV10 by independent particles, moved to HSE06's gap, without excitons, local fields, phonons or spin–orbit coupling", "program": "dft", "known_error": "In our tests on 54 crystals with direct gaps over 1.2 eV, it missed the refractive index measured below the gap by 3% on average, while Abbe numbers were about a quarter too high, and absorption near the edge was often only half the measured."}, "notes": ["The onsets share the error of HSE06's gap. In our tests on 150 semiconductors to which it gave 1 to 4 eV, HSE06 missed the measured gap by 0.3 eV on average, and was up to about 1 eV too narrow in ionic ones.", "Coordinates of k are in the reciprocal axes of the conventional cell.", "The remaining notes are on the crystal's structure and ground state.", "The gap in r²SCAN+rVV10 is typically 20 to 30% too narrow, by our tests."], "values": {"refractive_index_at_long_wavelengths": 2.12, "electronic_permittivity": 4.49, "refractive_index_at_589_nm": 2.21, "refractive_index_at_589_nm_by_polarisation": {"perpendicular to the ab plane": 2.17, "along b": 2.23, "along a": 2.23}, "birefringence_at_long_wavelengths": 0.045, "birefringence_at_589_nm": 0.058, "abbe_number": 17, "onset_of_direct_absorption_at_1_per_μm_eV": 3.87, "onset_above_band_gap_eV": 0.18, "onset_of_direct_absorption_at_10_per_μm_eV": 4.07, "direct_absorption_at_589_nm_per_μm": 0, "efficiency_of_an_ideal_solar_cell_0.5_μm_thick_by_direct_absorption_percent": 0.2}, "structure": {"cell": {"a": 7.321, "b": 12.69, "c": 8.373, "beta": 106.66}, "sites": [["Cs", "2a", 0, 0, 0], ["Cs", "4g", 0, 0.3442, 0], ["Na", "2d", 0, 0.5, 0.5], ["Th", "4h", 0, 0.1673, 0.5], ["S", "4i", 0.2068, 0, 0.6841], ["S", "8j", 0.2425, 0.3207, 0.6911]], "relaxed_in": "r²SCAN+rVV10", "starting_structure": "a calculated one from the Alexandria database"}, "ground_state": {"method": "r²SCAN+rVV10", "program": "dft", "energy_above_hull_meV_per_atom": 0, "magnetic_order": "none"}, "notes_on_the_results": {"notes": ["Every transition is moved up by 0.58 eV, which makes the least direct gap 3.73 eV, as in HSE06. The band gap in HSE06 is 3.69 eV, and without phonons nothing is absorbed between the two.", "The transition across r²SCAN+rVV10's least direct gap, at the zone-boundary point k = (0, 1, 0), is forbidden or nearly so: its Kane energy 2|p|²/m is under 0.01 eV. The first transition at that point whose mean Kane energy is 1 eV or more lies 0.24 eV higher.", "The polarisations' onsets lie close together: their spread, from where one reaches 1 per μm to where all do, is 0.05 eV.", "Up to 11 eV, the mean ε₂, smoothed by 0.1 eV, has peaks of 5.8 at 5.2 eV and 6.6 at 8.1 eV."]}, "run_times": {"this_property": ["HSE06 single point with band energies (12 atoms, 18 k-points, bands at 6 k-points): 15 s on 16 vCPUs (Intel Xeon).", "r²SCAN+rVV10 single point with independent-particle optics (12 atoms, 48 k-points, 138 bands, k·p interpolation between the k-points): 45 s on 4 vCPUs (AMD EPYC).", "r²SCAN+rVV10 single point with independent-particle optics (12 atoms, 48 k-points, 1 k-point for the optics, 52 empty bands): 20 s on 4 vCPUs (AMD EPYC).", "Together these used 8.3 vCPU-minutes."]}}